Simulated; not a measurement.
{"subject": "A step of wet etching: the Si–Si bond of Si(OH)₃–Si(SiH₃)₂GeH₃, attacked in water by HF, with 3 further water molecules", "context": "The cluster is a free molecule that stands for one site of SiGe, with no lattice to hold it. The etchant is met in dilute HF. Clusters and etchants are crossed systematically, so this needn't be a workable etch, and one step's rate isn't a film's etch rate.", "cluster_smiles": "O[Si:1](O)(O)[Si:2]([SiH3])([SiH3])[GeH3]", "etchant_smiles": "[FH:3]", "numbered_atoms": "1 is the centre, 2 leaves it, and 3 or an atom like it attacks. Protons on N, O, S and halogens are free to move, so the names are of the starting forms.", "total_charge": 0, "method": {"search": "A learned potential (OrbMol-v2), with a correction for the solvent that we fitted to DFT, searched at random for the complexes, intermediates and saddles, with protons passing directly or by way of the other molecules. It kept only paths on which the named etchant breaks the named bond, though a water may bind the centre too, and which leave the cluster's other bonds whole. So an attack by another of the molecules, on another bond or on a capping group may be faster. Most of that search ran on a quicker network that we taught to copy the potential, which then refined the lowest. All structures are closed shells, so no path by way of radicals, or of the solid's own electrons and holes, was searched.", "structures_and_vibrations": "B3LYP-D4 in PySCF, in a C-PCM continuum of water with SMD's radii (but at least 2 Å for metals), then converged the lowest candidates, followed each saddle downhill to both its ends by relaxations in short steps, and gave the vibrations, by differences of its forces. Its basis is def2-SVP on H to F, and def2-TZVP on heavier atoms without the main groups' f functions, with diffuse functions on N, chalcogens and halogens. Every structure, vibration and energy here is from DFT or beyond. ", "energies": "Final energies are single points by PySCF, in the def2-TZVPD basis with density fitting, in SMD's continuum of water at 25 °C, with SMD18's radii for Br and I and at least 2 Å for each metal. Elements past Kr have def2's scalar-relativistic core potentials, and there is no other relativity, no spin–orbit coupling and no counterpoise correction. The second continuum is C-PCM, with 1.2 times the van der Waals radii (1.32 Å for H, and at least 2.4 Å for metals) and no surface tensions. The values in a vacuum are on the same structures. There most ions with two or more negative charges don't bind their last electrons, which only the basis holds in. CCSD(T) is a composite estimate of its basis limit in a vacuum, with ωB97M-V's solvation energy added: Hartree–Fock in quadruple zeta, MP2's correlation extrapolated from triple and quadruple zeta (both by PySCF), and Psi4's DLPNO-CCSD(T) less its local MP2 in triple zeta, with its normal cut-offs, but for a tight one on pairs and looser ones on triples. The bases are jun-cc-pV(n+d)Z for H, B to F and Al to Cl, cc-pwCVnZ for the d block, and aug-cc-pwCVnZ less its highest diffuse shell for the heavier p block, with core potentials from Cu on. The d block's outer cores and the heavier p block's d shells are correlated, and other cores are frozen. On 14 small reactions of ours, the local approximation was 0.014 eV (0.6% of their mean size) from canonical CCSD(T) on average, and at most 0.04 eV (3%), and bound every complex a little too weakly.", "charges_and_bond_orders": "Charges, Wiberg's bond orders (both in intrinsic atomic orbitals) and frontier levels are ωB97M-V's in SMD. Atoms are numbered by their lines in that point's own structure, and angles are in degrees.", "free_energies": "A free energy adds to each method's energy the zero-point and thermal terms of a rigid rotor and harmonic oscillator, with Grimme's free-rotor entropy for soft modes, at 1 mol/L. Each state is the lowest arrangement that was found for it, with no symmetry number or entropy of conformers, so values are for one bond. Changes of conformer and of hydrogen bonds, the moves of protons away from an intermediate's centre or within the reactants' and products' complexes, and a metal's uptake of water are all taken to be fast.", "barriers_and_rates": "The barrier is the largest rise in free energy along the path, from the separate reactants, their complex, or any intermediate that is reached before that rise's top. B3LYP-D4, with estimated thermal terms, judges which minima off the path are so reached. But where such a minimum seemed deep enough to raise the barrier, and its way in lay within about 30 kJ/mol of that top, ωB97M-V at 25 °C settles it for all methods. Every method's barrier is along the path that is lowest by ωB97M-V, which needn't be its own lowest. Rates are Eyring's, with no tunnelling or recrossing. The continuum is that of pure water at 25 °C at every temperature, which is a rough stand-in for a hot or concentrated bath, and its own entropy is counted in the energy. Bringing molecules together costs a gas's entropy here, so a barrier from the separate reactants probably grows too fast with temperature, by roughly 15 kJ/mol in 100 K, and these rates give no reliable activation energy."}, "known_errors": "These calculations missed their check against measurements, in every method. On 31 measured rates of molecules in water, ωB97M-V's barriers are 13 kJ/mol (17%) off on average, which is over a hundredfold in rate. It orders 49 of 53 clearly different pairs of molecules' rates rightly, but its differences are about as far off as the measured ones are large. Against 19 etch rates of Si, Ge and their compounds, each taken as one site's barrier, it's 27 kJ/mol (30%) off, and orders only 16 of 21 clear pairs rightly, so it doesn't predict selectivities. Its 22 activation energies are 30 kJ/mol (51%) too low on average. No molecule tested an oxidation, fluoride's attack on Si, or any bond of Si or Ge but Si–O, and nothing tested HfO₂, ZrO₂, a low-k film or any III–V compound but AlN. For Si–Si and Si–H bonds, ωB97M-V's barriers are 4 kJ/mol (5%) off on average against five etch rates of silicon, in baths with no oxidant. In our own tests, three new searches in place of the one, with an earlier and less thorough way of following them up, moved 102 barriers by 4 kJ/mol (6%) on average, 13 of them by over 10, and by at most 26. Converging and vibrating the structures again in a triple-zeta basis on every atom moved 21 smaller cases' barriers by 1.2 kJ/mol (1.4%) on average, and by at most 4. The forces leave out the grid's response. Adding it, on a finer grid, moved 34 structures' free energies by 0.3 kJ/mol on average (0.4% of a typical barrier), and by at most 3.", "separate_reactants": {"about": "The zero of every level is the cluster alone at 1 mol/L, and the etchant together with its waters at 1 mol/L, each in the continuum.", "cluster": {"centre": "Si2", "centre's_charge": 1.59, "centre's_neighbours": [{"atoms": "Si2–Si5", "group": "Si(Ge)(Si)(Si), which leaves", "length_ang": 2.332, "bond_order": 0.88, "charge": -0.25}, {"atoms": "Si2–O1", "group": "OH", "length_ang": 1.649, "bond_order": 0.74, "charge": -0.91, "hydrogen_bonds_accepted": 0, "angle_from_the_leaving_atom": 113}, {"atoms": "Si2–O3", "group": "OH", "length_ang": 1.649, "bond_order": 0.74, "charge": -0.91, "hydrogen_bonds_accepted": 0, "angle_from_the_leaving_atom": 114}, {"atoms": "Si2–O4", "group": "OH", "length_ang": 1.649, "bond_order": 0.76, "charge": -0.91, "hydrogen_bonds_accepted": 0, "angle_from_the_leaving_atom": 106}], "highest_filled_eV": -9.617, "lowest_empty_eV": 0.72}, "etchant_with_its_waters": {"molecules": "HF + 3 H₂O", "highest_filled_eV": -11.694}}, "mechanism": "associative: the centre takes a new group, and the bond breaks afterwards", "lowest_path_found": [{"point": "the reactants' complex", "molecules": "GeSi₄H₁₂O₃ + HF + 3 H₂O", "free_energy_at_25_C_kJ_per_mol": {"ωB97M-V": 19.5, "PBE0-D3(BJ)": 13.1, "r²SCAN-D4": 10.3, "LC-ωPBE-D3(BJ)": 18.2, "ωB97M-V in C-PCM": 31.8}, "energy_without_thermal_terms_by_ωB97M-V_kJ_per_mol": -42.9, "centre": "Si2", "centre's_charge": 1.58, "centre's_neighbours": [{"atoms": "Si2–Si5", "group": "Si(Ge)(Si)(Si), which leaves", "length_ang": 2.338, "bond_order": 0.87, "charge": -0.26}, {"atoms": "Si2–O1", "group": "OH", "length_ang": 1.65, "bond_order": 0.75, "charge": -0.9, "hydrogen_bonds_accepted": 1, "angle_from_the_leaving_atom": 108}, {"atoms": "Si2–O3", "group": "OH", "length_ang": 1.654, "bond_order": 0.74, "charge": -0.91, "hydrogen_bonds_accepted": 0, "angle_from_the_leaving_atom": 111}, {"atoms": "Si2–O4", "group": "OH", "length_ang": 1.641, "bond_order": 0.77, "charge": -0.93, "hydrogen_bonds_accepted": 0, "angle_from_the_leaving_atom": 114}]}, {"point": "saddle 1", "what": "Between the two ends of its descents, Si2–F9 forms.", "unstable_mode_per_cm": "154i", "that_mode_mostly_changes": ["Si2–F9"], "free_energy_at_25_C_kJ_per_mol": {"ωB97M-V": 47.5, "PBE0-D3(BJ)": 50.6, "r²SCAN-D4": 44.9, "LC-ωPBE-D3(BJ)": 51.0, "ωB97M-V in C-PCM": 61.7}, "energy_without_thermal_terms_by_ωB97M-V_kJ_per_mol": -15.2, "centre": "Si2", "centre's_charge": 1.59, "centre's_neighbours": [{"atoms": "Si2–Si5", "group": "Si(Ge)(Si)(Si), which leaves", "length_ang": 2.336, "bond_order": 0.86, "charge": -0.21}, {"atoms": "Si2–O1", "group": "OH", "length_ang": 1.678, "bond_order": 0.69, "charge": -0.87, "hydrogen_bonds_accepted": 1, "angle_from_the_leaving_atom": 117}, {"atoms": "Si2–O3", "group": "OH", "length_ang": 1.697, "bond_order": 0.66, "charge": -0.94, "hydrogen_bonds_accepted": 0, "angle_from_the_leaving_atom": 103}, {"atoms": "Si2–O4", "group": "OH", "length_ang": 1.663, "bond_order": 0.73, "charge": -0.91, "hydrogen_bonds_accepted": 0, "angle_from_the_leaving_atom": 118}, {"atoms": "Si2–F9", "group": "F", "length_ang": 2.193, "bond_order": 0.2, "charge": -0.64, "hydrogen_bonds_accepted": 1, "angle_from_the_leaving_atom": 80}], "other_imaginary_modes_counted_as_real_per_cm": ["61i"]}, {"point": "intermediate 1", "what": "an adduct", "molecules": "GeSi₄H₁₂O₃F⁻ + H₃O⁺ + 2 H₂O", "free_energy_at_25_C_kJ_per_mol": {"ωB97M-V": 37.0, "PBE0-D3(BJ)": 36.7, "r²SCAN-D4": 28.6, "LC-ωPBE-D3(BJ)": 40.7, "ωB97M-V in C-PCM": 40.5}, "energy_without_thermal_terms_by_ωB97M-V_kJ_per_mol": -33.9, "centre": "Si2", "centre's_charge": 1.6, "centre's_neighbours": [{"atoms": "Si2–Si5", "group": "Si(Ge)(Si)(Si), which leaves", "length_ang": 2.358, "bond_order": 0.83, "charge": -0.23}, {"atoms": "Si2–O1", "group": "OH", "length_ang": 1.696, "bond_order": 0.68, "charge": -0.87, "hydrogen_bonds_accepted": 1, "angle_from_the_leaving_atom": 120}, {"atoms": "Si2–O3", "group": "OH", "length_ang": 1.802, "bond_order": 0.51, "charge": -0.84, "hydrogen_bonds_accepted": 1, "angle_from_the_leaving_atom": 92}, {"atoms": "Si2–O4", "group": "OH", "length_ang": 1.691, "bond_order": 0.68, "charge": -0.87, "hydrogen_bonds_accepted": 1, "angle_from_the_leaving_atom": 121}, {"atoms": "Si2–F9", "group": "F", "length_ang": 1.757, "bond_order": 0.46, "charge": -0.66, "hydrogen_bonds_accepted": 0, "angle_from_the_leaving_atom": 90}]}, {"point": "saddle 2", "what": "Between the two ends of its descents, Si2–Si5 breaks.", "unstable_mode_per_cm": "56i", "that_mode_mostly_changes": ["Si2–Si5"], "free_energy_at_25_C_kJ_per_mol": {"ωB97M-V": 49.8, "PBE0-D3(BJ)": 49.3, "r²SCAN-D4": 45.5, "LC-ωPBE-D3(BJ)": 69.6, "ωB97M-V in C-PCM": 60.2}, "energy_without_thermal_terms_by_ωB97M-V_kJ_per_mol": -13.7, "centre": "Si2", "centre's_charge": 1.91, "centre's_neighbours": [{"atoms": "Si2–Si5", "group": "Si(Ge)(Si)(Si), which leaves", "length_ang": 3.104, "bond_order": 0.25, "charge": -0.5}, {"atoms": "Si2–O1", "group": "OH", "length_ang": 1.636, "bond_order": 0.77, "charge": -0.89, "hydrogen_bonds_accepted": 0, "angle_from_the_leaving_atom": 84}, {"atoms": "Si2–O3", "group": "OH", "length_ang": 1.652, "bond_order": 0.72, "charge": -0.87, "hydrogen_bonds_accepted": 1, "angle_from_the_leaving_atom": 82}, {"atoms": "Si2–O4", "group": "OH", "length_ang": 1.662, "bond_order": 0.7, "charge": -0.86, "hydrogen_bonds_accepted": 1, "angle_from_the_leaving_atom": 82}, {"atoms": "Si2–F9", "group": "F", "length_ang": 1.629, "bond_order": 0.58, "charge": -0.61, "hydrogen_bonds_accepted": 0, "angle_from_the_leaving_atom": 177}], "other_imaginary_modes_counted_as_real_per_cm": ["7i"]}, {"point": "intermediate 2", "what": "an intermediate with the bond broken and a new group on the centre", "molecules": "SiH₃O₃F + GeSi₃H₉⁻ + H₃O⁺ + 2 H₂O", "free_energy_at_25_C_kJ_per_mol": {"ωB97M-V": 31.3, "PBE0-D3(BJ)": 30.6, "r²SCAN-D4": 22.7, "LC-ωPBE-D3(BJ)": 52.0, "ωB97M-V in C-PCM": 43.3}, "energy_without_thermal_terms_by_ωB97M-V_kJ_per_mol": -32.3, "centre": "Si2", "centre's_charge": 2.0, "centre's_neighbours": [{"atoms": "Si2–Si5", "group": "Si(Ge)(Si)(Si), which leaves", "length_ang": 4.299, "bond_order": 0, "charge": -0.5}, {"atoms": "Si2–O1", "group": "OH", "length_ang": 1.639, "bond_order": 0.73, "charge": -0.89, "hydrogen_bonds_accepted": 1, "angle_from_the_leaving_atom": 123}, {"atoms": "Si2–O3", "group": "OH", "length_ang": 1.614, "bond_order": 0.8, "charge": -0.93, "hydrogen_bonds_accepted": 0, "angle_from_the_leaving_atom": 72}, {"atoms": "Si2–O4", "group": "OH", "length_ang": 1.616, "bond_order": 0.78, "charge": -0.91, "hydrogen_bonds_accepted": 0, "angle_from_the_leaving_atom": 44}, {"atoms": "Si2–F9", "group": "F", "length_ang": 1.606, "bond_order": 0.62, "charge": -0.59, "hydrogen_bonds_accepted": 0, "angle_from_the_leaving_atom": 125}]}, {"point": "saddle 3", "what": "Between the two ends of its descents, H29 moves from O11 to Si5.", "unstable_mode_per_cm": "895i", "that_mode_mostly_changes": ["O11–H29", "Si5–H29"], "free_energy_at_25_C_kJ_per_mol": {"ωB97M-V": 25.5, "PBE0-D3(BJ)": 23.5, "r²SCAN-D4": 11.4, "LC-ωPBE-D3(BJ)": 41.8, "ωB97M-V in C-PCM": 34.0}, "energy_without_thermal_terms_by_ωB97M-V_kJ_per_mol": -24.5, "note": "By ωB97M-V, with the thermal terms, it lies under a neighbouring minimum, and so is no barrier from that side.", "centre": "Si2", "centre's_charge": 2.01, "centre's_neighbours": [{"atoms": "Si2–Si5", "group": "Si(Ge)(Si)(Si), which leaves", "length_ang": 4.528, "bond_order": 0, "charge": -0.38}, {"atoms": "Si2–O1", "group": "OH", "length_ang": 1.635, "bond_order": 0.73, "charge": -0.88, "hydrogen_bonds_accepted": 1, "angle_from_the_leaving_atom": 76}, {"atoms": "Si2–O3", "group": "OH", "length_ang": 1.612, "bond_order": 0.8, "charge": -0.93, "hydrogen_bonds_accepted": 0, "angle_from_the_leaving_atom": 115}, {"atoms": "Si2–O4", "group": "OH", "length_ang": 1.624, "bond_order": 0.77, "charge": -0.9, "hydrogen_bonds_accepted": 0, "angle_from_the_leaving_atom": 41}, {"atoms": "Si2–F9", "group": "F", "length_ang": 1.605, "bond_order": 0.63, "charge": -0.58, "hydrogen_bonds_accepted": 0, "angle_from_the_leaving_atom": 134}], "other_changing_bonds": [{"atoms": "Si5–H29", "length_ang": 1.893, "bond_order": 0.48}, {"atoms": "O11–H29", "length_ang": 1.213, "bond_order": 0.42}]}, {"point": "the products' complex", "molecules": "SiH₃O₃F + GeSi₃H₁₀ + 3 H₂O", "free_energy_at_25_C_kJ_per_mol": {"ωB97M-V": -102.1, "PBE0-D3(BJ)": -82.0, "r²SCAN-D4": -94.2, "LC-ωPBE-D3(BJ)": -87.6, "ωB97M-V in C-PCM": -93.5}, "energy_without_thermal_terms_by_ωB97M-V_kJ_per_mol": -158.3, "centre": "Si2", "centre's_charge": 1.99, "centre's_neighbours": [{"atoms": "Si2–Si5", "group": "SiH(Ge)(Si)(Si), which leaves", "length_ang": 4.232, "bond_order": 0, "charge": 0.03}, {"atoms": "Si2–O1", "group": "OH", "length_ang": 1.629, "bond_order": 0.76, "charge": -0.91, "hydrogen_bonds_accepted": 0}, {"atoms": "Si2–O3", "group": "OH", "length_ang": 1.616, "bond_order": 0.79, "charge": -0.94, "hydrogen_bonds_accepted": 0}, {"atoms": "Si2–O4", "group": "OH", "length_ang": 1.615, "bond_order": 0.79, "charge": -0.94, "hydrogen_bonds_accepted": 0}, {"atoms": "Si2–F9", "group": "F", "length_ang": 1.616, "bond_order": 0.61, "charge": -0.59, "hydrogen_bonds_accepted": 0}]}], "barrier": {"at_25_C_kJ_per_mol": {"ωB97M-V": 49.8, "PBE0-D3(BJ)": 50.6, "r²SCAN-D4": 45.5, "LC-ωPBE-D3(BJ)": 69.6, "ωB97M-V in C-PCM": 61.7}, "range_over_the_methods_kJ_per_mol": 24.1, "that_range_as_percent_of_ωB97M-V's_barrier": 48, "by_ωB97M-V_it_runs": "from the separate reactants to saddle 2", "its_parts_by_ωB97M-V_kJ_per_mol": {"energy_in_a_vacuum": 5.5, "the_continuum": -19.2, "zero_point_energy": 11.1, "thermal_enthalpy": -1.9, "minus_T_times_entropy": 54.2}, "the_same_rise_by_the_structures'_B3LYP-D4_kJ_per_mol": 71.8}, "rates": [{"celsius": 25, "barrier_by_ωB97M-V_kJ_per_mol": 49.8, "log10_of_the_rate_per_second_with_1_mol_per_L_of_etchant": {"ωB97M-V": 4.1, "PBE0-D3(BJ)": 3.9, "r²SCAN-D4": 4.8, "LC-ωPBE-D3(BJ)": 0.6, "ωB97M-V in C-PCM": 2.0}, "log10_of_the_dilute_rate_constant_from_the_separate_reactants_by_ωB97M-V_L_per_mol_s": 4.1}, {"celsius": 80, "barrier_by_ωB97M-V_kJ_per_mol": 60.1, "log10_of_the_rate_per_second_with_1_mol_per_L_of_etchant": {"ωB97M-V": 4.0, "PBE0-D3(BJ)": 3.8, "r²SCAN-D4": 4.6, "LC-ωPBE-D3(BJ)": 1.0, "ωB97M-V in C-PCM": 2.2}}], "net_reaction": {"about": "That bond's reaction with the neutral reagent, between separate molecules in the continuum with no explicit water, each at 1 mol/L but for water, which is pure. Against eight measured equilibria, ωB97M-V's net reactions are 28 kJ/mol (109%) too favourable for the four in which HF replaces a borate's OH, and 6 (47%) off on average for the rest. Against the NBS tables (Wagman et al., J. Phys. Chem. Ref. Data 11, Suppl. 2, 1982), ωB97M-V in SMD hydrates a lone HF 14 kJ/mol (43%) too weakly, and a water 4 kJ/mol (16%) too strongly, which by itself makes the side with HF too high.", "smiles": "F + O[Si](O)(O)[Si]([SiH3])([SiH3])[GeH3] >> O[Si](O)(O)F + [SiH3][SiH]([SiH3])[GeH3]", "free_energy_at_25_C_kJ_per_mol": {"ωB97M-V": -149.5, "PBE0-D3(BJ)": -128.3, "r²SCAN-D4": -146.7, "LC-ωPBE-D3(BJ)": -132.5, "CCSD(T)": -148.2, "ωB97M-V in C-PCM": -151.3}, "energy_without_thermal_terms_by_ωB97M-V_kJ_per_mol": -132.8}, "other_saddles_or_held_points": {"about": "These are the structures' own B3LYP-D4 energies, with no thermal terms, above the reactants' complex. None is on the paths above.", "list": [{"between": ["the reactants' complex", "an adduct"], "is_a_saddle": true, "energy_kJ_per_mol": 54.8, "changing_bonds_ang": ["Si–F 2.40", "O–H 1.50", "O–H 1.43", "O–H 1.04", "O–H 1.07"]}, {"between": ["intermediate 2", "an adduct"], "is_a_saddle": true, "energy_kJ_per_mol": 79.9, "changing_bonds_ang": ["Si–Si 2.86", "O–H 1.07", "O–H 1.42"]}]}, "starts_in_the_search": 9376, "series": ["Si(OH)₃ bound to a larger piece of Si or SiGe, in which what changes is the group that leaves", "Si(OH)₃–Si(SiH₃)₂GeH₃ with each etchant"], "structures_ang": {"the separate cluster": ["O -0.072 -0.999 -2.744", "Si -0.601 0.188 -1.729", "O -2.232 0.014 -1.905", "O -0.088 1.682 -2.201", "Si 0.145 -0.071 0.465", "Si -0.817 1.595 1.802", "Si 2.479 0.127 0.483", "Ge -0.511 -2.241 1.233", "H 0.883 -1.128 -2.843", "H -2.814 0.622 -1.426", "H -0.296 1.999 -3.095", "H -0.419 1.421 3.224", "H -0.378 2.942 1.352", "H -2.300 1.531 1.718", "H 3.085 -0.851 -0.460", "H 2.890 1.495 0.069", "H 3.021 -0.135 1.843", "H -2.045 -2.389 1.180", "H 0.118 -3.336 0.347", "H -0.048 -2.464 2.687"], "the reactants' complex": ["O -0.655 1.591 -0.789", "Si -0.848 1.028 0.749", "O -1.214 2.239 1.815", "O -2.174 0.067 0.849", "Si 1.134 -0.046 1.369", "Si 2.961 1.234 0.656", "Si 1.145 -0.235 3.703", "Ge 1.261 -2.229 0.386", "F -2.998 -1.007 -1.472", "O -1.135 -1.905 -2.587", "O 0.624 0.019 -2.654", "O -2.837 1.599 -2.330", "H -1.475 1.726 -1.347", "H -0.523 2.880 2.040", "H -2.476 -0.401 0.036", "H 4.243 0.642 1.123", "H 2.869 2.623 1.181", "H 2.989 1.294 -0.829", "H 2.360 -0.953 4.171", "H -0.050 -0.987 4.171", "H 1.125 1.111 4.336", "H 2.077 -3.176 1.292", "H -0.146 -2.833 0.201", "H 1.949 -2.174 -0.993", "H -2.103 -1.454 -2.001", "H -0.765 -2.629 -2.054", "H -0.418 -1.185 -2.622", "H 1.471 -0.292 -2.296", "H 0.270 0.638 -1.971", "H -3.079 0.675 -2.104", "H -3.584 2.140 -2.029"], "saddle 1": ["O -1.391 -1.851 -1.275", "Si -1.929 -0.844 -0.045", "O -3.300 -0.284 -0.874", "O -2.697 -1.552 1.249", "Si -0.706 1.108 0.341", "Si 0.399 1.069 2.402", "Si -2.139 2.966 0.307", "Ge 0.855 1.477 -1.436", "F -0.197 -1.698 0.995", "O 3.813 -0.611 0.593", "O 1.071 -2.243 -2.368", "O 1.918 -2.344 0.065", "H -2.028 -1.907 -2.005", "H 0.154 -2.050 -2.045", "H -2.072 -1.946 1.877", "H 1.672 0.305 2.354", "H 0.729 2.452 2.849", "H -0.469 0.463 3.448", "H -3.273 2.789 1.256", "H -1.418 4.210 0.692", "H -2.717 3.179 -1.048", "H 2.020 0.468 -1.419", "H 0.146 1.349 -2.802", "H 1.461 2.896 -1.353", "H -3.979 0.154 -0.341", "H 3.655 0.172 0.041", "H 3.706 -0.291 1.504", "H 1.361 -1.428 -2.808", "H 0.994 -2.036 0.511", "H 2.633 -1.659 0.272", "H 1.728 -2.313 -0.936"], "intermediate 1": ["O 0.264 1.788 0.975", "Si 0.031 0.127 0.718", "O 0.918 0.235 -0.847", "O 1.230 -0.945 1.242", "Si -1.921 -0.654 -0.349", "Si -3.666 -1.105 1.140", "Si -1.440 -2.597 -1.565", "Ge -2.668 0.977 -1.937", "F -0.762 0.000 2.281", "O 2.685 2.998 0.614", "O 3.290 0.931 -0.825", "O 3.900 -1.055 0.719", "H -0.152 2.102 1.792", "H 0.470 0.775 -1.514", "H 1.067 -1.266 2.140", "H -4.887 -1.582 0.431", "H -3.281 -2.158 2.119", "H -4.044 0.115 1.906", "H -0.470 -2.318 -2.658", "H -0.843 -3.644 -0.689", "H -2.663 -3.178 -2.184", "H -3.261 2.217 -1.230", "H -3.746 0.423 -2.895", "H -1.477 1.459 -2.799", "H 2.255 0.618 -0.887", "H 1.788 2.621 0.810", "H 3.129 3.068 1.473", "H 3.703 0.215 -0.235", "H 3.223 1.774 -0.260", "H 4.386 -0.852 1.533", "H 2.944 -1.089 0.982"], "saddle 2": ["O -0.186 -1.884 2.840", "Si 0.739 -0.797 2.039", "O 1.807 -1.302 0.883", "O 0.220 0.777 1.914", "Si -1.308 -1.208 -0.258", "Si -1.285 -3.130 -1.602", "Si -3.620 -0.892 -0.043", "Ge -0.829 0.450 -1.935", "F 1.844 -0.525 3.205", "O 3.652 0.706 0.210", "O 1.059 3.721 -0.954", "O 2.066 2.511 1.059", "H -0.948 -2.218 2.342", "H 1.420 -1.626 0.055", "H -0.550 0.921 1.342", "H 0.096 -3.455 -2.075", "H -2.129 -3.076 -2.836", "H -1.748 -4.334 -0.848", "H -4.240 -1.938 0.826", "H -3.935 0.415 0.610", "H -4.408 -0.907 -1.314", "H -1.630 0.373 -3.266", "H 0.668 0.449 -2.351", "H -1.092 1.892 -1.403", "H 4.465 0.619 0.732", "H 3.121 -0.098 0.414", "H 2.772 1.842 0.702", "H 1.661 3.015 0.255", "H 0.670 4.580 -0.721", "H 1.337 1.940 1.444", "H 0.310 3.179 -1.268"], "intermediate 2": ["O -0.413 2.773 2.521", "Si -1.145 1.337 2.225", "O -0.235 0.054 2.586", "O -1.687 1.422 0.705", "Si -0.541 -0.896 -1.398", "Si -2.763 -1.647 -1.310", "Si -0.017 -1.534 -3.593", "Ge 0.475 -2.728 -0.209", "F -2.427 1.218 3.185", "O 1.656 1.356 -0.527", "O 0.873 3.644 0.214", "O 2.304 0.005 1.612", "H -0.002 2.940 3.384", "H 0.701 0.005 2.268", "H -1.262 0.858 0.006", "H -3.682 -0.778 -2.107", "H -3.001 -3.039 -1.805", "H -3.295 -1.622 0.087", "H -0.688 -0.665 -4.607", "H -0.383 -2.937 -3.961", "H 1.447 -1.418 -3.871", "H 0.330 -4.138 -0.852", "H -0.084 -2.881 1.232", "H 2.009 -2.535 -0.023", "H 2.999 0.353 2.194", "H 0.848 0.814 -0.838", "H 1.987 0.876 0.303", "H 1.333 2.309 -0.241", "H 0.458 3.500 1.095", "H 2.588 -0.891 1.361", "H 1.620 4.245 0.366"], "saddle 3": ["O 1.054 2.730 0.172", "Si 0.887 2.239 1.722", "O 2.351 1.829 2.259", "O -0.254 1.103 1.931", "Si -1.217 -0.976 -0.674", "Si -1.562 -2.687 -2.243", "Si -3.196 -1.062 0.586", "Ge -1.519 0.997 -2.016", "F 0.373 3.485 2.594", "O 2.485 0.888 -1.402", "O 1.778 -1.216 0.022", "O 2.612 -0.830 2.577", "H 0.262 2.986 -0.331", "H 2.526 0.870 2.444", "H -0.282 0.338 1.322", "H -2.858 -2.592 -2.980", "H -1.542 -4.035 -1.602", "H -0.489 -2.699 -3.281", "H -3.317 0.093 1.521", "H -4.433 -1.060 -0.249", "H -3.259 -2.295 1.425", "H -0.318 1.216 -2.974", "H -1.607 2.284 -1.151", "H -2.789 1.006 -2.908", "H 2.016 0.797 -2.247", "H 2.020 1.618 -0.939", "H 2.037 -1.195 3.270", "H 2.121 -0.422 -0.501", "H 0.573 -1.117 -0.073", "H 3.494 -1.198 2.753", "H 2.053 -1.096 0.972"], "the products' complex": ["O 3.611 0.660 -0.403", "Si 2.469 1.794 -0.153", "O 1.518 1.973 -1.447", "O 1.677 1.531 1.230", "Si -0.411 -1.277 -0.588", "Si -2.428 -2.469 -0.665", "Si 0.761 -1.539 -2.602", "Ge 0.915 -2.087 1.233", "F 3.365 3.129 0.010", "O -0.939 2.917 -1.072", "O -2.211 0.148 2.611", "O -0.859 2.277 1.598", "H 3.342 -0.271 -0.433", "H 0.585 2.322 -1.345", "H 0.734 1.824 1.370", "H -3.260 -2.049 -1.825", "H -2.154 -3.925 -0.789", "H -3.216 -2.244 0.577", "H 0.132 -0.749 -3.693", "H 0.757 -2.973 -3.000", "H 2.175 -1.105 -2.456", "H 0.403 -1.544 2.584", "H 2.395 -1.682 1.081", "H 0.849 -3.629 1.283", "H -1.385 1.516 1.957", "H -0.715 0.160 -0.377", "H -1.599 2.380 -1.537", "H -1.055 2.696 -0.116", "H -1.576 -0.580 2.713", "H -0.979 3.005 2.227", "H -2.899 -0.209 2.027"]}, "run_times": ["search by a learned potential (OrbMol-v2) plus a model of solvation (31 atoms): 870 s on 32 vCPUs (AMD EPYC).", "convergence of saddles, with the descents to their ends, by B3LYP-D4 in C-PCM water, in PySCF, 5 runs (31 atoms): 1,031 to 1,458 s each on 16 vCPUs (AMD EPYC, Intel Xeon).", "relaxation of the lowest candidates by B3LYP-D4 in C-PCM water, in PySCF, 6 runs (31 atoms): 95 to 905 s each on 16 vCPUs (AMD EPYC, Intel Xeon).", "vibrations by B3LYP-D4 in C-PCM water, in PySCF, 7 runs (31 atoms): 924 to 1,348 s each on 32 vCPUs (AMD EPYC, Intel Xeon).", "def2-TZVPD single points in PySCF, in four functionals in SMD water, and in ωB97M-V also in C-PCM and a vacuum, 10 runs (31 atoms): 601 to 968 s each on 8 vCPUs (AMD EPYC).", "search by a learned potential (OrbMol-v2) plus a model of solvation, 3 runs (11 to 20 atoms): 148 to 290 s each on 16 vCPUs (AMD EPYC).", "relaxation of the lowest candidates by B3LYP-D4 in C-PCM water, in PySCF (20 atoms): 369 s on 8 vCPUs (Intel Xeon).", "vibrations by B3LYP-D4 in C-PCM water, in PySCF, 2 runs (14 to 20 atoms): 124 to 409 s each on 16 vCPUs (AMD EPYC).", "relaxation of the lowest candidates by B3LYP-D4 in C-PCM water, in PySCF, 4 runs (2 to 14 atoms): 12 to 144 s each on 4 vCPUs (AMD EPYC).", "vibrations by B3LYP-D4 in C-PCM water, in PySCF, 3 runs (2 to 11 atoms): 7 to 113 s each on 4 vCPUs (AMD EPYC).", "search by a learned potential (OrbMol-v2) plus a model of solvation, 2 runs (2 to 8 atoms): 11 to 142 s each on 4 vCPUs (AMD EPYC).", "def2-TZVPD single points in PySCF, in four functionals in SMD water, and in ωB97M-V also in C-PCM and a vacuum, 5 runs (2 to 20 atoms): 11 to 470 s each on 4 vCPUs (AMD EPYC)."]}